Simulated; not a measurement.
{"formula": "HoCo2Si2", "space_group": "I4/mmm", "property": "Bader charges", "method": {"name": "r²SCAN, with Bader's analysis of the density", "program": "our DFT code", "known_error": "In our tests on ten compounds of lanthanides with 4f in the core, our DFT code's charge on the lanthanide was 0.03 to 0.08 e higher than VASP's, and no other element's differed by more."}, "notes": ["A Bader charge is not an oxidation state: in a salt it's usually smaller, and in an alloy it also counts how the atoms share the space.", "Our own script averages the atoms' charges, and gives any maximum of the density on a bond between two like atoms of a non-metal or metalloid to those atoms.", "Electrons between the atoms, as in an electride, count as an atom's unless the density has a maximum there.", "The remaining notes are on the crystal's structure and ground state.", "Ho is calculated as trivalent, with its 4f electrons held in the core, so their moment and levels are left out. Its PAW file is pslibrary's, regenerated with an added f projector that was set by agreement with VASP."], "values": {"mean_charges_e": {"Ho": 1.63, "Co": -0.65, "Si": -0.16}, "mean_basin_volumes_Å3": {"Ho": 14.7, "Co": 13.6, "Si": 14.7}}, "structure": {"cell": {"a": 3.836, "c": 9.68}, "sites": [["Ho", "2a", 0, 0, 0], ["Co", "4d", 0, 0.5, 0.25], ["Si", "4e", 0, 0, 0.3713]], "relaxed_in": "r²SCAN", "starting_structure": "a calculated one from the Materials Project"}, "ground_state": {"method": "r²SCAN", "program": "our DFT code", "energy_above_hull_meV_per_atom": 0, "magnetic_order_without_4f_moments": "none"}, "run_times": {"this_property": ["Our DFT code, r²SCAN single point with Bader charges (5 atoms, 1,200 k-points): 18 s on 4 vCPUs (AMD EPYC)."]}}